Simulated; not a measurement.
{"step": "Al(CH3CH(CH2)CH3)F* → AlF* + CH3CH(CH2)CH3*", "abbreviations": {"CH3CH(CH2)CH3": "isobutyl, C4H9"}, "face": "Al₃Ti(110)", "about": "Part of a network of reactions for the thermal atomic layer deposition of Al3Ti on itself. The slab was cut from the crystal at rev-vdW-DF2's lattice (a = 3.833, c = 8.610 Å), and is 8.1 Å thick, with its lowest 57% of atoms held and Al outermost. In rev-vdW-DF2 it had the lowest surface energy of 23 endings of 9 low-index faces that aren't polar, each in its smallest cell, at chemical potentials midway between those of the film's equilibria with its two neighbouring solids. In rev-vdW-DF2's tests of this slab with Cl, CO and an adatom, a finer k-mesh than the energies' moved an energy of adsorption by up to 0.03 eV (1.9%), a wider cell (where the site was the same) by 0.007 eV (0.5%), and more held layers by 0.07 eV (4.5%), where the percentages are of those energies' mean size.", "method": "Plane-wave PAW DFT in our DFT code. rev-vdW-DF2 made the structures and vibrations, from starts that learned potentials proposed, and r²SCAN+rVV10, optB88-vdW and RPBE are single points on those structures. optB88-vdW is close kin to rev-vdW-DF2, so their agreement shows little, and RPBE has no dispersion, so it binds large fragments too weakly. A star marks what is adsorbed. Each fragment is alone in its cell on a clean face, where a film that grows is crowded and rough. Energies are electronic, with no zero-point energy unless they say so. The slab is Al66Ti18, with its lowest 48 atoms held, in a cell of 1.40 nm² by 27.5 Å, with a dipole correction. Its k-mesh is 2×2 shifted for structures and 3×3 shifted for energies, which are extrapolated from a Gaussian smearing of 0.2 eV. Each energy had a search for lower electronic states. rev-vdW-DF2's also tested for a magnet, and the other methods have spin only where it found one. Wavenumbers are with the slab held still, so by the reduced mass the stretch of a bond to one of its atoms is too low, by up to about half where that atom is much the lighter. Reactants and products are each at their lowest found, and apart, from runs that aren't among those timed here. Atoms count as bonded within 1.22 times the sum of their covalent radii plus 0.1 Å, and hollows of different stacking aren't told apart.", "search": "The learned potential PET-MAD began 18 scans and 40 guesses with the bonds half made, and refined the lowest, which it also tried at 24 other places. Another learned potential climbed from 32 copies of the lowest tops. DFT tried 4 of the lowest paths, and a lower one may exist. Moves between sites and conformers are taken to be faster than the step. One calculator jumped between all these structures, which is the likely cause of any warning on its trajectory's energy.", "known_errors": ["Against 15 barriers of small molecules on Ru, Rh, Ir and NiAl, derived from measurements (three are those of functionals that match molecular beams, one of them RPBE), the mean absolute error was 0.41 eV (46% of the mean size) in rev-vdW-DF2, 0.50 (55%) in r²SCAN+rVV10, 0.35 (39%) in optB88-vdW and 0.16 (18%) in RPBE. On average rev-vdW-DF2 put the 7 from the gas 0.56 eV (77%) too low, the 5 splittings on the surface 0.29 eV (31%) too low and the 3 recombinations 0.28 eV (22%) too high. In rev-vdW-DF2, 29 differences between them of over 0.2 eV (0.87 on average) were 58% off, and 86% had the right sign. So rev-vdW-DF2 missed our pass mark (0.2 eV and 25%, with differences under 50% off and 85% right in sign). RPBE met it. Trends between faces are barely tested. No measured case had a halogen, a precursor or a large ligand, or was on Mo or a silicide.", "In all 26 whole reactions that were checked against tabulated enthalpies (of metal halides, carbonyls and RuO₄), all four methods put the way from the gaseous precursor to the film too far uphill, by a mean 1.6 to 1.9 eV a molecule (47% to 57% of the mean size). Their spread doesn't show this error, and how it's shared among the steps is unknown.", "A random 162 steps were searched again on PET-MAD alone, about three times as hard and from another seed. In rev-vdW-DF2 its top was over 0.1 eV lower (about 14% of a typical barrier) in 24, and that much higher in 11. Only 10 of the lower ones were converged saddles that lead to the products, and those were at most 0.5 eV lower.", "As a test of the program alone, VASP made r²SCAN+rVV10 single points on the same structures for 1099 steps of smaller fragments without spin. Its barriers differed from our DFT code's by a mean 0.004 eV (0.6% of their mean size), and by at most 0.03."], "outcome": "The top is a saddle that was converged on DFT's forces, with a negative curvature along its mode. DFT relaxations from its two sides gave the structures before and after it. Those could stop at 0.05 eV/Å, so either may be a shelf and no true minimum.", "top_above_the_reactants_eV": {"rev-vdW-DF2": 0.48, "r²SCAN+rVV10": 0.5, "optB88-vdW": 0.5, "RPBE": 0.51, "range": "0.03 eV, 6% of their mean size (0.02 eV without RPBE)"}, "reaction_energy_eV": {"rev-vdW-DF2": 0.62, "r²SCAN+rVV10": 0.74, "optB88-vdW": 0.63, "RPBE": 0.53, "range": "0.21 eV, 33% of their mean size (0.12 eV without RPBE)", "signs": "agree"}, "rates": {"about": "By transition-state theory, at kT/h over the highest in free energy of the top and the two sides, with no tunnelling, diffusion or count of equivalent paths. Where two fragments meet, a constant is per site, and is to be multiplied by both coverages. The adsorbate's atoms vibrate harmonically on a rigid slab, with imaginary modes and those under 50 cm⁻¹ raised to that, which understates the entropy of what is loosely bound.", "°C": [200, 300, 400], "forward": {"rev-vdW-DF2_zero_point_change_to_the_top_eV": -0.01, "rev-vdW-DF2_prefactor_over_the_top_at_300_°C_per_s": "4.7e+12", "log10_rate_constant_per_s": {"rev-vdW-DF2": [7.4, 8.6, 9.2], "r²SCAN+rVV10": [6.2, 7.6, 8.6], "optB88-vdW": [7.3, 8.4, 9.0], "RPBE": [7.4, 8.3, 9.0], "range": [1.2, 1.0, 0.6], "range_without_RPBE": [1.2, 1.0, 0.6]}}, "backward": {"rev-vdW-DF2_zero_point_change_to_the_top_eV": 0.0, "rev-vdW-DF2_prefactor_over_the_top_at_300_°C_per_s": "6.2e+11", "log10_rate_constant_per_s": {"rev-vdW-DF2": [13.0, 13.1, 12.9], "r²SCAN+rVV10": [13.0, 13.1, 13.1], "optB88-vdW": [13.0, 12.9, 12.7], "RPBE": [12.0, 12.0, 11.9], "range": [1.0, 1.1, 1.2], "range_without_RPBE": [0.0, 0.2, 0.4]}}}, "in_rev-vdW-DF2": {"apart": {"Al(CH3CH(CH2)CH3)F*": "Al to 4 Al and 1 Ti; F to 1 Al", "AlF*": "Al to 4 Al and 1 Ti", "CH3CH(CH2)CH3*": "C to 1 Al"}, "along_the_path": {"before": {"eV_against_the_top_on_the_structures_mesh": -0.01, "parting_Al1–C2_Å": 2.3, "bonded": "Al to 3 Al and 1 Ti; C to 1 Al"}, "top": {"eV_against_the_top_on_the_structures_mesh": 0.0, "parting_Al1–C2_Å": 2.56, "bonded": "Al to 4 Al and 1 Ti; C to 1 Al"}, "after": {"eV_against_the_top_on_the_structures_mesh": -0.02, "parting_Al1–C2_Å": 3.13, "bonded": "Al to 4 Al and 1 Ti; C to 1 Al"}}, "at_the_top": {"bonds_to_the_slab_Å": {"Al1–Ti(s)": [2.57], "Al1–Al(s)": [2.67, 2.86, 2.98, 3.11], "C2–Al(s)": [2.1]}, "own_bonds_Å": {"C2–C5": 1.54, "C5–C7": 1.53, "C5–C11": 1.53, "Al1–F15": 1.68}, "bader_charge_e": -0.82, "bader_charges_e": {"Al1": 0.84, "C2": -0.77, "C5": 0.08, "C7": 0.03, "C11": 0.0, "F15": -0.89}, "work_function_eV": {"clean": 4.3, "with_it": 4.35}, "d_band_centre_of_the_bonded_atoms_when_clean_eV": 1.23, "largest_move_of_a_slab_atom_Å": 0.25, "wavenumbers_cm-1": "23i 40 49 64 96 114 140 162 192 211 238 247 296 378 393 502 586 763 798 896 926 939 979 1045 1145 1154 1185 1285 1291 1345 1363 1376 1429 1437 1447 1451 2776 2864 2897 2898 2930 2972 2993 3003 3003", "structure_Å": "Al1 0.00 0.00 1.29; C2 -1.18 2.03 2.31; H3 -0.95 3.12 2.31; H4 -0.35 1.62 2.92; C5 -2.50 1.78 3.05; H6 -3.32 2.22 2.45; C7 -2.51 2.48 4.42; H8 -2.35 3.56 4.31; H9 -1.71 2.08 5.06; H10 -3.47 2.32 4.93; C11 -2.78 0.28 3.20; H12 -2.83 -0.22 2.22; H13 -3.75 0.11 3.70; H14 -2.00 -0.21 3.80; F15 0.44 -0.53 2.83; Ti(s) 0.14 -0.19 -1.27; Al(s) -1.25 -2.36 -0.02; Al(s) 1.53 1.99 -0.07; Al(s) 1.52 -2.36 -0.04; Al(s) -1.30 2.07 0.21"}}, "notes": ["In rev-vdW-DF2, r²SCAN+rVV10, optB88-vdW the top lies below the reactants or the products, so the barrier is only the rise to the higher of those."], "run_times": ["a search for a fragment's poses with the learned potential PET-MAD (99 atoms): 727 s on 16 vCPUs (AMD EPYC).", "a search for a step's saddles with the learned potential PET-MAD (99 atoms): 1,301 s on 16 vCPUs (AMD EPYC).", "rev-vdW-DF2 search for a saddle and its ends in our DFT code, with the learned potential PET-MAD choosing the steps, 2 runs (99 atoms): 445 to 1,208 s each on 16 vCPUs (AMD EPYC, Intel Xeon).", "rev-vdW-DF2 relaxation of a slab in our DFT code (84 atoms): 22 s on 16 vCPUs (AMD EPYC).", "rev-vdW-DF2 single point on a slab in our DFT code, with a search for lower electronic states, 3 runs (84 to 99 atoms): 15 to 628 s each on 16 vCPUs (AMD EPYC, Intel Xeon).", "r²SCAN+rVV10 single point on a slab in our DFT code, with a search for lower electronic states, 2 runs (84 to 99 atoms): 85 to 147 s each on 16 vCPUs (AMD EPYC, Intel Xeon).", "optB88-vdW single point on a slab in our DFT code, with a search for lower electronic states, 2 runs (84 to 99 atoms): 29 to 195 s each on 16 vCPUs (AMD EPYC, Intel Xeon).", "RPBE single point on a slab in our DFT code, with a search for lower electronic states, 2 runs (84 to 99 atoms): 21 to 49 s each on 16 vCPUs (AMD EPYC, Intel Xeon).", "searches for saddles and their ends with a learned potential, and not DFT (99 atoms): 35 s on one shared H100.", "rev-vdW-DF2 force constants of an adsorbate by finite differences in our DFT code, 3 runs (99 atoms): 606 to 625 s each on 16 vCPUs (AMD EPYC, Intel Xeon)."]}